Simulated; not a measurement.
{"step": "CO* → C* + O*", "face": "Rh(111)", "about": "Part of a network of reactions for the thermal atomic layer deposition of Rh on itself. The slab was cut from the crystal at rev-vdW-DF2's lattice (a = 3.811 Å), and is 6.6 Å thick, with its lowest 50% of atoms held. In rev-vdW-DF2's tests of this slab with Cl, CO and an adatom, a finer k-mesh than the energies' moved an energy of adsorption by up to 0.01 eV (0.6%), a wider cell (where the site was the same) by 0.04 eV (2.1%), and more held layers by 0.06 eV (3.0%), where the percentages are of those energies' mean size. The clean slab has no moment in rev-vdW-DF2, but r²SCAN+rVV10 has a magnetic state that is 3 meV an atom lower, which isn't used.", "method": "Plane-wave PAW DFT in our DFT code. rev-vdW-DF2 made the structures and vibrations, from starts that learned potentials proposed, and r²SCAN+rVV10, optB88-vdW and RPBE are single points on those structures. optB88-vdW is close kin to rev-vdW-DF2, so their agreement shows little, and RPBE has no dispersion, so it binds large fragments too weakly. A star marks what is adsorbed. Each fragment is alone in its cell on a clean face, where a film that grows is crowded and rough. Energies are electronic, with no zero-point energy unless they say so. The slab is Rh64, with its lowest 32 atoms held, in a cell of 1.01 nm² by 22.5 Å, with a dipole correction. Its k-mesh is 2×2 shifted for structures and 3×3 shifted for energies, which are extrapolated from a Gaussian smearing of 0.2 eV. Each energy had a search for lower electronic states. rev-vdW-DF2's also tested for a magnet, and the other methods have spin only where it found one. Wavenumbers are with the slab held still, so by the reduced mass the stretch of a bond to one of its atoms is too low, by up to about half where that atom is much the lighter. Reactants and products are each at their lowest found, and apart, from runs that aren't among those timed here. Free molecules and solids were relaxed in rev-vdW-DF2 too, in cells and meshes of their own, and each method has one cutoff for them and the slab. Atoms count as bonded within 1.22 times the sum of their covalent radii plus 0.1 Å, and hollows of different stacking aren't told apart.", "search": "The learned potential PET-MAD began 18 scans and 40 guesses with the bonds half made, and refined the lowest, which it also tried at 24 other places. Another learned potential climbed from 32 copies of the lowest tops. DFT tried 2 of the lowest paths, and a lower one may exist. Moves between sites and conformers are taken to be faster than the step. One calculator jumped between all these structures, which is the likely cause of any warning on its trajectory's energy.", "known_errors": ["Against 15 barriers of small molecules on Ru, Rh, Ir and NiAl, derived from measurements (three are those of functionals that match molecular beams, one of them RPBE), the mean absolute error was 0.41 eV (46% of the mean size) in rev-vdW-DF2, 0.50 (55%) in r²SCAN+rVV10, 0.35 (39%) in optB88-vdW and 0.16 (18%) in RPBE. On average rev-vdW-DF2 put the 7 from the gas 0.56 eV (77%) too low, the 5 splittings on the surface 0.29 eV (31%) too low and the 3 recombinations 0.28 eV (22%) too high. In rev-vdW-DF2, 29 differences between them of over 0.2 eV (0.87 on average) were 58% off, and 86% had the right sign. So rev-vdW-DF2 missed our pass mark (0.2 eV and 25%, with differences under 50% off and 85% right in sign). RPBE met it. Trends between faces are barely tested. No measured case had a halogen, a precursor or a large ligand, or was on Mo or a silicide.", "A random 162 steps were searched again on PET-MAD alone, about three times as hard and from another seed. In rev-vdW-DF2 its top was over 0.1 eV lower (about 14% of a typical barrier) in 24, and that much higher in 11. Only 10 of the lower ones were converged saddles that lead to the products, and those were at most 0.5 eV lower.", "As a test of the program alone, VASP made r²SCAN+rVV10 single points on the same structures for 1099 steps of smaller fragments without spin. Its barriers differed from our DFT code's by a mean 0.004 eV (0.6% of their mean size), and by at most 0.03."], "outcome": "The top is a saddle that was converged on DFT's forces, with a negative curvature along its mode. DFT relaxations from its two sides gave the structures before and after it. Those could stop at 0.05 eV/Å, so either may be a shelf and no true minimum.", "top_above_the_reactants_eV": {"rev-vdW-DF2": 2.8, "r²SCAN+rVV10": 2.83, "optB88-vdW": 2.84, "RPBE": 3.04, "range": "0.24 eV, 8% of their mean size (0.04 eV without RPBE)"}, "top_above_the_free_molecule_eV": {"rev-vdW-DF2": 0.7, "r²SCAN+rVV10": 0.53, "optB88-vdW": 0.83, "RPBE": 1.46, "range": "0.93 eV, 106% of their mean size (0.30 eV without RPBE)", "signs": "agree"}, "reaction_energy_eV": {"rev-vdW-DF2": 0.96, "r²SCAN+rVV10": 0.79, "optB88-vdW": 1.0, "RPBE": 1.24, "range": "0.45 eV, 45% of their mean size (0.21 eV without RPBE)", "signs": "agree"}, "rates": {"about": "By transition-state theory, at kT/h over the highest in free energy of the top and the two sides, with no tunnelling, diffusion or count of equivalent paths. Where two fragments meet, a constant is per site, and is to be multiplied by both coverages. The adsorbate's atoms vibrate harmonically on a rigid slab, with imaginary modes and those under 50 cm⁻¹ raised to that, which understates the entropy of what is loosely bound.", "°C": [200, 300, 400], "forward": {"rev-vdW-DF2_zero_point_change_to_the_top_eV": -0.06, "rev-vdW-DF2_prefactor_over_the_top_at_300_°C_per_s": "2.0e+12", "log10_rate_constant_per_s": {"rev-vdW-DF2": [-16.9, -11.8, -8.2], "r²SCAN+rVV10": [-17.2, -12.1, -8.4], "optB88-vdW": [-17.3, -12.2, -8.5], "RPBE": [-19.5, -13.9, -10.0], "range": [2.6, 2.1, 1.8], "range_without_RPBE": [0.4, 0.4, 0.3]}}, "backward": {"rev-vdW-DF2_zero_point_change_to_the_top_eV": -0.04, "rev-vdW-DF2_prefactor_over_the_top_at_300_°C_per_s": "1.3e+13", "log10_rate_constant_per_s": {"rev-vdW-DF2": [-6.1, -2.7, -0.3], "r²SCAN+rVV10": [-8.2, -4.4, -1.8], "optB88-vdW": [-6.1, -2.7, -0.3], "RPBE": [-5.7, -2.4, 0.0], "range": [2.5, 2.0, 1.8], "range_without_RPBE": [2.1, 1.7, 1.5]}}, "from_the_gas": {"about": "Of an ideal gas that is trapped at every collision, and then either leaves or takes this step, on 15 sites a nm².", "collisions_per_site_and_s_at_10_Pa": [15000.0, 14000.0, 13000.0], "log10_chance_per_collision": {"rev-vdW-DF2": [-11.2, -9.9, -8.9], "r²SCAN+rVV10": [-9.4, -8.4, -7.7], "optB88-vdW": [-12.7, -11.1, -10.0], "RPBE": [-19.3, -16.6, -14.6], "range": [9.9, 8.2, 6.9], "range_without_RPBE": [3.3, 2.7, 2.3]}}}, "in_rev-vdW-DF2": {"apart": {"CO*": "C to 3 Rh", "C*": "C to 3 Rh", "O*": "O to 3 Rh"}, "along_the_path": {"before": {"eV_against_the_top_on_the_structures_mesh": -2.75, "parting_C1–O2_Å": 1.19, "bonded": "C to 3 Rh"}, "top": {"eV_against_the_top_on_the_structures_mesh": 0.0, "parting_C1–O2_Å": 1.86, "bonded": "C to 3 Rh; O to 2 Rh"}, "after": {"eV_against_the_top_on_the_structures_mesh": -1.46, "parting_C1–O2_Å": 3.0, "bonded": "C to 3 Rh; O to 3 Rh"}}, "at_the_top": {"bonds_to_the_slab_Å": {"C1–Rh(s)": [1.88, 1.95, 1.95], "O2–Rh(s)": [2.01, 2.06]}, "bader_charge_e": -0.86, "bader_charges_e": {"C1": -0.21, "O2": -0.65}, "work_function_eV": {"clean": 5.43, "with_it": 5.68}, "d_band_centre_of_the_bonded_atoms_when_clean_eV": -1.77, "largest_move_of_a_slab_atom_Å": 0.15, "wavenumbers_cm-1": "464i 228 333 449 489 563", "structure_Å": "C1 0.00 0.00 1.04; O2 -1.75 0.31 1.59; Rh(s) 1.45 -0.92 0.12; Rh(s) 0.14 1.57 0.01; Rh(s) -1.35 -1.00 0.05; Rh(s) -2.59 1.42 0.15"}}, "notes": ["No barrier was sought between the gas and its adsorbed state."], "run_times": ["a search for a fragment's poses with the learned potential PET-MAD (66 atoms): 106 s on 16 vCPUs (AMD EPYC).", "a search for a step's saddles with the learned potential PET-MAD (66 atoms): 380 s on 16 vCPUs (AMD EPYC).", "rev-vdW-DF2 search for a saddle and its ends in our DFT code, with the learned potential PET-MAD choosing the steps (66 atoms): 452 s on 16 vCPUs (AMD EPYC).", "rev-vdW-DF2 relaxation of a slab in our DFT code (64 atoms): 27 s on 16 vCPUs (AMD EPYC).", "rev-vdW-DF2 single point on a slab in our DFT code, with a search for lower electronic states, 3 runs (64 to 66 atoms): 21 to 254 s each on 16 vCPUs (AMD EPYC).", "r²SCAN+rVV10 single point on a slab in our DFT code, with a search for lower electronic states, 2 runs (64 to 66 atoms): 103 to 125 s each on 16 vCPUs (AMD EPYC).", "optB88-vdW single point on a slab in our DFT code, with a search for lower electronic states, 2 runs (64 to 66 atoms): 43 to 49 s each on 16 vCPUs (AMD EPYC).", "RPBE single point on a slab in our DFT code, with a search for lower electronic states, 2 runs (64 to 66 atoms): 26 to 37 s each on 16 vCPUs (AMD EPYC).", "searches for saddles and their ends with a learned potential, and not DFT (66 atoms): 10 s on one shared H100.", "rev-vdW-DF2 force constants of an adsorbate by finite differences in our DFT code (66 atoms): 110 s on 16 vCPUs (AMD EPYC)."]}